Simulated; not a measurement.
{"formula": "PdAu4Zn3", "space_group": "I4/mmm", "property": "relaxed structure and formation energy", "method": {"name": "r²SCAN", "program": "dft", "known_error": "On alloys and other crystals with few anions or none in our tests, it missed measured formation enthalpies by 0.05 eV per atom and volumes by 1.5% on average. Its competing phases and elements may have used any of our builds. Put on one zero, their energies agreed within 0.13 meV per atom in nine of ten, but about one magnetic run in fifty ended in another state."}, "notes": ["A learned potential took the relaxation's first steps, and DFT finished it. No distortion of lower symmetry was looked for, except any that an order of spins or orbitals brings, so the crystal may be unstable against one.", "The values with spin–orbit coupling rest on a further run, with no atom moved. All the others leave it out.", "The hull is built from a list of measured and predicted phases of these elements, in the same method. Most of those were relaxed by a learned potential and then loosely by DFT, which in a few left the potential's cell as it was.", "In our tests the cohesive energies of 22 transition metals missed by 0.4 eV per atom on average, and a compound carries its elements' errors in proportion.", "The states at the Fermi level are averaged over about 0.1 eV.", "A label such as Zn1 counts that element's sites, in the structure's order.", "The formation energy is relative to fcc Pd (ferromagnetic in r²SCAN, unlike the real metal; the moments lower that metal by about 10 meV per Pd atom), fcc Au and hcp Zn.", "Our list of phases has no other structure of this formula, so none was compared."], "structure": {"cell": {"a": 4.04, "c": 15.435}, "sites": [["Pd", "2a", 0, 0, 0], ["Au", "8g", 0, 0.5, 0.1298], ["Zn", "2b", 0, 0, 0.5], ["Zn", "4e", 0, 0, 0.2467]], "relaxed_in": "r²SCAN", "before_relaxation": {"source": "a calculated one from the Alexandria database", "space_group": "I4/mmm", "cell": {"a": 4.091, "c": 15.599}, "sites": [["Pd", "2a", 0, 0, 0], ["Au", "8g", 0, 0.5, 0.1294], ["Zn", "2b", 0, 0, 0.5], ["Zn", "4e", 0, 0, 0.247]]}}, "values": {"formation_energy_eV_per_atom": -0.249, "energy_above_hull_meV_per_atom": 32, "cohesive_energy_eV_per_atom": 3.03, "band_gap_eV": 0.0, "states_at_fermi_level_per_eV_per_atom": 0.25, "unenhanced_sommerfeld_coefficient_mJ_per_K2_per_mol_of_atoms": 0.6, "density_g_per_cm3": 14.37, "volume_Å3_per_atom": 15.75, "magnetic_order": "none", "formation_energy_with_spin_orbit_eV_per_atom": -0.259, "band_gap_with_spin_orbit_eV": 0.0, "states_at_fermi_level_with_spin_orbit_per_eV_per_atom": 0.26, "dimensions_of_bonding": 3, "is_polar": false, "nearest_neighbours_Å": {"Au–Zn": 2.71, "Pd–Au": 2.84}, "neighbours": {"Pd": "8 Au at 2.84 Å and 4 Zn at 2.86 Å [cuboctahedron]", "Au": "6 Zn (2 at 2.71, 2 at 2.78 and 2 at 2.84 Å), 2 Pd at 2.84 Å and 4 Au at 2.86 Å [cuboctahedron]", "Zn1": "8 Au at 2.84 Å and 4 Pd at 2.86 Å [cuboctahedron]", "Zn2": "8 Au (4 at 2.71 and 4 at 2.78 Å) and 4 Zn at 2.86 Å [cuboctahedron]"}, "lowest_mixture_of_other_formulas": [{"formula": "PdAu2Zn2", "space_group": "I4/mmm", "share_of_atoms": 0.625, "formation_energy_eV_per_atom": -0.344, "structure_is_from": "our own calculations"}, {"formula": "Au5Zn3", "space_group": "Ibam", "share_of_atoms": 0.25, "formation_energy_eV_per_atom": -0.192, "structure_is_from": "the Materials Project"}, {"formula": "Au3Zn", "space_group": "Cmce", "share_of_atoms": 0.125, "formation_energy_eV_per_atom": -0.149, "structure_is_from": "the Materials Project"}], "energy_above_that_mixture_meV_per_atom": 32}, "notes_on_the_results": {"notes": ["No lower state came from starting with parallel spins."]}, "run_times": {"relaxation_and_ground_state": ["The learned potential PET-MAD, first guess at the structure, which DFT may not use (8 atoms): 19 s on 4 vCPUs (AMD EPYC).", "r²SCAN single point, 5 runs (8 atoms): from 6 s (243 k-points, light settings) to 17 s (800 k-points) on 4 vCPUs (AMD EPYC), summing to 54 s.", "r²SCAN relaxation (8 atoms, 400 k-points, 5 steps): 22 s on 4 vCPUs (AMD EPYC).", "r²SCAN single point with band energies (8 atoms, 400 k-points, bands at 172 k-points): 22 s on 4 vCPUs (AMD EPYC).", "r²SCAN single point with density of states (8 atoms, 147 k-points, 1,176-point k-mesh for the density of states): 18 s on 4 vCPUs (AMD EPYC).", "r²SCAN+SOC single point with density of states (8 atoms, 147 k-points, 1,176-point k-mesh for the density of states): 16 s on 16 vCPUs (AMD EPYC).", "Together these used 13 vCPU-minutes."]}}